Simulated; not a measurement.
{"formula": "Na2Ti3O7", "space_group": "P2_1/m", "property": "the optical frequencies, with the atoms that move in each", "method": {"name": "lattice dynamics at Γ, starting from the crystal as relaxed in rVV10", "program": "VASP 6.6.1", "run_in": "rVV10", "as_run": ["VASP calculated the vibrations at Γ from displacements in rVV10, for the relaxed crystal."], "in_general": "The harmonic frequencies at the zone centre of the primitive cell are calculated in the ground state's own method and magnetic order, for a metal or an insulator. They leave out the longitudinal shift, anharmonicity and the rest of the zone, so they can't show that a crystal is stable. Against 15 or more crystals' measurements, r²SCAN's and HSE06's highest frequency was typically 2 or 3% off, more if soft. Our DFT code gives the force constants, or VASP the forces on displaced atoms, from which our own scripts take them. The scripts impose the crystal's symmetry and the acoustic sum rule, and find the modes."}, "notes": ["VASP calculated the vibrations at Γ from displacements in rVV10, for the relaxed crystal."], "structure": {"cell": {"a": 8.619, "b": 3.816, "c": 9.241, "beta": 101.8}, "sites": [["Na", "2e", -0.0019, 0.25, 0.157], ["Na", "2e", 0.1821, 0.25, 0.5891], ["Ti", "2e", 0.5316, 0.25, 0.2802], ["Ti", "2e", 0.6488, 0.25, 0.9856], ["Ti", "2e", 0.7509, 0.25, 0.6757], ["O", "2e", 0.303, 0.25, 0.3173], ["O", "2e", 0.4143, 0.25, 0.0435], ["O", "2e", 0.5146, 0.25, 0.7531], ["O", "2e", 0.6511, 0.25, 0.4626], ["O", "2e", 0.7207, 0.25, 0.1882], ["O", "2e", 0.8275, 0.25, 0.9094], ["O", "2e", 0.9469, 0.25, 0.6543]], "relaxed_in": "rVV10", "starting_structure": "a measured one from the Crystallography Open Database"}, "values": {"lowest_optical_vibration_at_Γ_in_cm⁻¹": 68, "highest_vibration_at_Γ_without_the_longitudinal_shift_in_cm⁻¹": 871}, "notes_on_the_results": {"notes": ["Optical vibrations at Γ in cm⁻¹, each with the element that has the largest share of its kinetic energy: 68 (86% Na), 68 (90% Na), 97 (36% Ti), 108 (65% Ti), 112 (60% Na), 112 (88% Na), 114 (64% Na), 115 (81% Na), 135 (68% Na), 145 (53% O), 146 (44% Na), 147 (55% O), 150 (70% Na), 163 (36% Na), 165 (73% Ti), 185 (44% O), 187 (68% Ti), 187 (61% Ti), 197 (52% Na), 210 (46% O), 210 (78% O), 214 (81% O), 219 (58% O), 223 (44% Na), 225 (59% Na), 243 (63% O), 245 (67% O), 245 (70% O), 251 (36% Na), 264 (70% O), 267 (55% Ti), 271 (49% Ti), 272 (82% O), 276 (73% O), 276 (75% O), 277 (65% O), 286 (73% O), 293 (48% O), 301 (73% O), 302 (51% O), 313 (74% O), 326 (60% O), 334 (75% O), 361 (79% O), 362 (84% O), 376 (94% O), 386 (69% O), 420 (88% O), 424 (88% O), 443 (95% O), 457 (89% O), 457 (90% O), 460 (84% O), 474 (84% O), 500 (93% O), 519 (69% O), 529 (81% O), 545 (72% O), 557 (96% O), 598 (98% O), 621 (99% O), 637 (67% O), 654 (69% O), 685 (89% O), 711 (88% O), 787 (79% O), 804 (81% O), 850 (78% O), 871 (82% O). In a polar crystal these are the transverse frequencies.", "Each element's frequency in cm⁻¹, if one of its atoms moved in every primitive cell, all in step, with the other atoms held, as a root mean square over sites and directions: Na 169, Ti 337 and O 446. That leaves out the forces between an atom and its own copies, the nearest 3.8 Å away, so an atom that moved alone could be far faster. The root mean square of all the frequencies at Γ, with the three acoustic ones as zero, is 386 cm⁻¹."]}, "run_times": {"this_calculation": ["VASP, rVV10 forces in one displaced cell for Γ phonons, 48 runs (24 atoms, 36 k-points): 2.9 to 6.0 min each on 16 vCPUs, summing to 3.5 h."]}}